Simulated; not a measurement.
{"formula": "ScTaRu2", "space_group": "Pmma", "property": "Mössbauer parameters", "of": {"nucleus": "99Ru"}, "method": {"name": "r²SCAN", "program": "dft", "known_error": "In our tests its isomer shifts missed 11 measured ones by 0.06 mm/s on average, of a range of 1.9."}, "notes": ["The parameters are for atoms at rest. Velocities are for the γ ray of 89.4 keV. The coupling is eQVzz, for the excited level's tabulated quadrupole moment Q of +231 mb (Stone, IAEA, INDC(NDS)-0833, 2021). A site's number counts its element's sites in the structure's order.", "The isomer shift is against Ru metal, from the density at the nucleus by a straight line that is fitted to the measured shifts of 11 sites. Four of those are complex ions, which we calculated in salts of our own choice. We haven't compared this nucleus's calculated couplings with measured ones.", "Spin–orbit coupling is left out, which can move the gradients at and beside Ta. In our tests it moved some heavy elements' by next to nothing, and Bi's in Bi₂Se₃ by over half."], "structure": {"cell": {"a": 4.513, "b": 3.165, "c": 8.968}, "sites": [["Sc", "2e", 0.25, 0, 0.1223], ["Ta", "2e", 0.25, 0, 0.6286], ["Ru", "2f", 0.25, 0.5, 0.384], ["Ru", "2f", 0.25, 0.5, 0.8629]], "relaxed_in": "r²SCAN", "starting_structure": "a calculated one from the Alexandria database"}, "values": {"sites": {"Ru1": {"isomer_shift_mm_per_s": -0.05, "quadrupole_coupling_mm_per_s": 0.25, "Vzz_1e21_V_per_m2": 3.2, "asymmetry": 0.46, "Vzz_axis": "along b"}, "Ru2": {"isomer_shift_mm_per_s": -0.06, "quadrupole_coupling_mm_per_s": -0.24, "Vzz_1e21_V_per_m2": -3.08, "asymmetry": 0.5, "Vzz_axis": "along b"}}, "mean_isomer_shift_mm_per_s": -0.06}, "ground_state": {"method": "r²SCAN", "program": "dft", "energy_above_hull_meV_per_atom": 23, "magnetic_order": "none"}, "notes_on_the_results": {"notes": ["By Löwdin's projections, Ru1's d orbitals hold 7.37 electrons, and dxy + dx²−y² − (dxz + dyz)/2 − dz² is +0.03, with z along the axis of Vzz; Ru2's d orbitals hold 7.49 electrons, and dxy + dx²−y² − (dxz + dyz)/2 − dz² is −0.02, with z along the axis of Vzz. These counts move charge from anions to cations, so they compare only between sites with like neighbours, and to about 0.03 electron. A positive imbalance makes Vzz more positive, but uneven p orbitals, which aren't counted, often outweigh it.", "The remaining notes are on the crystal's structure and ground state.", "The crystal lies 23 meV per atom above another structure of this formula, one from the Materials Project in space group Fm-3m."]}, "run_times": {"this_property": ["r²SCAN single point with electric field gradients, 2 runs (8 atoms): 16 s (1,400 k-points) and 28 s (3,080 k-points) on 16 vCPUs (Intel Xeon).", "r²SCAN single point (8 atoms, 704 k-points): 74 s on 4 vCPUs (Intel Xeon).", "Together these used 17 vCPU-minutes."]}}